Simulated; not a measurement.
{"formula": "K3Mg2ZnF9", "space_group": "P-3m1", "property": "Bader charges", "method": {"name": "r²SCAN, with Bader's analysis of the density", "program": "our DFT code", "known_error": "In our tests on over 100 crystals, our DFT code's and VASP's mean charges of an element differed by 0.01 e in the median, and by about 0.3 e at most, in perchlorates, where our DFT code's match a calculation with all the electrons."}, "notes": ["A Bader charge is not an oxidation state: in a salt it's usually smaller, and in an alloy it also counts how the atoms share the space.", "Our own script averages the atoms' charges, and gives any maximum of the density on a bond between two like atoms of a non-metal or metalloid to those atoms.", "The remaining notes are on the crystal's structure and ground state.", "The gap of a halide in r²SCAN is typically 25 to 35% too narrow, by our tests."], "values": {"mean_charges_e": {"K": 0.89, "Mg": 1.79, "Zn": 1.52, "F": -0.86}, "mean_basin_volumes_Å3": {"K": 17.1, "Mg": 4.4, "Zn": 8.3, "F": 13.8}}, "structure": {"cell": {"a": 5.66, "c": 6.934}, "sites": [["K", "1a", 0, 0, 0], ["K", "2d", "1/3", "2/3", 0.336], ["Mg", "2d", "1/3", "2/3", 0.8371], ["Zn", "1b", 0, 0, 0.5], ["F", "3e", 0.5, 0, 0], ["F", "6i", 0.1686, 0.8314, 0.6697]], "relaxed_in": "r²SCAN", "starting_structure": "a calculated one from the Alexandria database"}, "ground_state": {"method": "r²SCAN", "program": "our DFT code", "energy_above_hull_meV_per_atom": 1, "magnetic_order": "none"}, "run_times": {"this_property": ["Our DFT code, r²SCAN single point with Bader charges (15 atoms, 243 k-points): 25 s on 4 vCPUs (Intel Xeon)."]}}